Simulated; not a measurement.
{"title": "Ca dissolved in NiSi", "series": ["Ca in silicides, on a metal's site", "Ca in silicides, on a non-metal's site", "Guests in NiSi, on the Ni site", "Guests in NiSi, on the Si site"], "method": "Plane-wave PAW DFT in our DFT code, in a neutral periodic cell of the ideal crystal, of fixed size, at 0 K, with no zero-point energy or spin–orbit coupling. The learned potential PET-MAD-S 1.6 proposed starting structures, and gives none of the values. r²SCAN relaxed them with quicker settings: a 2×2×2 k-mesh, a smearing of 0.2 eV, coarser grids, larger cores for a host's late metals, and plane waves that fade out around 390 eV. r²SCAN's energies are single points at those structures, on a 6×6×6 mesh (interpolated from a coarser one) with that cutoff at 510 eV and a search for lower electronic and magnetic states, and are extrapolated from a smearing of 0.1 eV to none. PBEsol, RPBE and optB86b-vdW gave single points on the coarse mesh, with spin only where r²SCAN has moments and with those structures stretched to each one's own lattice, and take r²SCAN's correction for the mesh.", "definitions": "A solution energy is that of putting one guest atom in the crystal, and is positive where that costs energy. The guest comes from face-centred cubic Ca. A removed host atom goes to a reservoir at either of two limits. Each is where the host meets that pure element (face-centred cubic Ni; diamond-cubic Si) or, if that comes first, where the other element's vacancies cost nothing. Each method has its own limits, which are named as in r²SCAN. These are outer bounds, which ignore antisites, the host's other compounds and any that the guest would form. A relaxation volume is by how much the defect would swell the crystal at a fixed shape (which the bulk modulus also assumes), from the cell's pressure. The strain energy is roughly what that swelling would take off the solution energy, and hasn't been taken off. A route's highest saddle includes the making of any vacancy, and so is its activation energy in equilibrium, along its easiest direction. Routes and sites that aren't listed aren't compared, and may be lower.", "known_errors": "These solution energies haven't been checked against measurements. In compounds, activation energies were on average 51% off the measured ones, and 9 of 10 were too high. That misses our mark for the values. In tests, a final mesh 1.6 times as dense moved 9 solution energies by 0.03 eV on average (0.9% of their size, and 0.06 eV at most). Cells of twice the size moved 15 solution energies by 0.05 eV on average (1.4% of their size, and 0.19 eV at most). VASP in our DFT code's place moved 9 solution energies by 0.01 eV on average (0.3% of their size, and 0.03 eV at most).", "doubts": ["Some of these results are doubtful; see the notes after them."], "host": {"name": "NiSi", "structure": "MnP type", "space_group": "Pnma (62)", "r²SCAN lattice constants, Å": [5.113, 3.343, 5.57], "r²SCAN bulk modulus, GPa": 182, "supercell": "96 sites, at least 11.14 Å from their images", "formation energy, eV per atom": {"r²SCAN": -0.47, "PBEsol": -0.59, "RPBE": -0.46, "optB86b-vdW": -0.49}, "r²SCAN mean Bader charges, e": {"Ni": -0.53, "Si": 0.53}, "r²SCAN chemical potentials, in eV from the pure elements'": {"Ni-rich": {"Ni": 0.0, "Si": -0.95}, "Si-rich": {"Ni": -0.95, "Si": 0.0}}}, "sites": {"on the Ni site": {"solution energy, eV": {"against pure Ni": {"r²SCAN": 4.3, "PBEsol": 4.37, "RPBE": 4.04, "optB86b-vdW": 3.98}, "Ni-rich": {"r²SCAN": 4.3, "PBEsol": 4.37, "RPBE": 4.04, "optB86b-vdW": 3.98}, "Si-rich": {"r²SCAN": 3.35, "PBEsol": 3.19, "RPBE": 3.11, "optB86b-vdW": 3.0}}, "agreement": "r²SCAN, PBEsol, RPBE and optB86b-vdW put its value against pure Ni from 3.98 to 4.37 eV, a spread of 9% of r²SCAN's value.", "in r²SCAN": {"guest's nearest atoms' distances, Å": {"Ni": [2.61, 2.63, 2.63, 3.18, 3.31, 3.32], "Si": [2.65, 2.67, 2.67, 2.81, 2.81, 2.98, 3.17, 3.33, 3.33]}, "guest's Bader charge, e": 1.2, "guest's Bader volume, Å³": 11.0, "guest's moment, μB": 0.0, "relaxation volume, Å³": 19.9, "those distances in the perfect crystal, Å": {"Si": [2.26, 2.31, 2.31, 2.36, 2.39, 2.39], "Ni": [2.65, 2.65, 2.69, 2.69]}, "guest's distance from the site, Å": 0.71, "largest move of a host atom, Å": 1.56, "strain energy of the fixed cell, eV": 0.2, "atoms around the guest (x y z from it, Å)": "Ni 2.20 0.00 -1.41; Ni -0.47 1.88 1.78; Ni -0.47 -1.89 1.77; Si 0.83 0.00 2.52; Si 0.53 1.71 -1.99; Si 0.53 -1.71 -1.98; Si -2.17 -1.78 0.12; Si -2.17 1.79 0.12; Si -1.29 0.00 -2.69; Si -1.53 0.00 2.78; Ni -2.97 0.00 -1.13; Ni -0.48 -3.23 -0.56; Ni -0.48 3.23 -0.56; Si 2.93 -1.57 0.07; Si 2.94 1.57 0.08"}}, "on the Si site": {"solution energy, eV": {"against pure Si": {"r²SCAN": 1.67, "PBEsol": 1.92, "RPBE": 1.65, "optB86b-vdW": 1.41}, "Ni-rich": {"r²SCAN": 0.73, "PBEsol": 0.74, "RPBE": 0.72, "optB86b-vdW": 0.43}, "Si-rich": {"r²SCAN": 1.67, "PBEsol": 1.92, "RPBE": 1.65, "optB86b-vdW": 1.41}}, "agreement": "r²SCAN, PBEsol, RPBE and optB86b-vdW put its value against pure Si from 1.41 to 1.92 eV, a spread of 31% of r²SCAN's value.", "in r²SCAN": {"guest's nearest atoms' distances, Å": {"Ni": [2.5, 2.5, 2.59, 2.59, 2.61, 2.68, 3.19], "Si": [2.83, 2.83, 2.99, 3.0, 3.12, 3.12]}, "guest's Bader charge, e": 1.22, "guest's Bader volume, Å³": 10.7, "guest's moment, μB": 0.0, "relaxation volume, Å³": 12.2, "those distances in the perfect crystal, Å": {"Ni": [2.26, 2.31, 2.31, 2.36, 2.39, 2.39], "Si": [2.65, 2.65]}, "guest's distance from the site, Å": 0.26, "largest move of a host atom, Å": 0.35, "strain energy of the fixed cell, eV": 0.07, "atoms around the guest (x y z from it, Å)": "Ni 1.06 -1.98 -1.11; Ni 1.06 1.98 -1.11; Ni -1.76 1.87 -0.36; Ni -1.76 -1.87 -0.36; Ni -1.81 0.00 1.88; Ni 0.89 0.00 2.53; Si 1.84 1.75 1.25; Si 1.83 -1.75 1.25; Si 2.52 -0.01 -1.61; Si -2.59 0.00 -1.51; Si -0.73 1.72 -2.50; Si -0.73 -1.72 -2.50; Ni 0.83 0.00 -3.08; Si -0.04 3.31 0.31; Si -0.04 -3.31 0.31"}}}, "compared": {"Ni-rich": {"lowest of these sites": {"r²SCAN": "Si site", "PBEsol": "Si site", "RPBE": "Si site", "optB86b-vdW": "Si site"}, "each route's highest saddle over the guest on its lowest site, or in a pair with a vacancy where that lies lower, eV": {"by Si vacancies": {"r²SCAN": 1.56, "PBEsol": 1.64, "RPBE": 1.44, "optB86b-vdW": 1.57}}, "such a pair's depth under the lowest site, with its vacancy paid for and with no clusters, eV": {"on Si sites": {"r²SCAN": 0.09, "PBEsol": -0.11, "RPBE": 0.14, "optB86b-vdW": -0.15}}}, "Si-rich": {"lowest of these sites": {"r²SCAN": "Si site", "PBEsol": "Si site", "RPBE": "Si site", "optB86b-vdW": "Si site"}, "each route's highest saddle over the guest on its lowest site, eV": {"by Si vacancies": {"r²SCAN": 2.41, "PBEsol": 2.82, "RPBE": 2.22, "optB86b-vdW": 2.55}}}}, "notes_on_the_results": {"doubts": ["The route by Si vacancies has doubts, which its own record lists."]}, "run_times": ["r²SCAN relaxation of the perfect supercell, in our DFT code (96 atoms): 26 s on 16 vCPUs (AMD EPYC).", "r²SCAN single points at the full cutoff, on the fine mesh with a search for lower electronic states, and on the coarse mesh, in our DFT code (96 atoms): 934 s on 16 vCPUs (AMD EPYC).", "single points in PBEsol, RPBE, optB86b-vdW, in our DFT code (96 atoms): 66 s on 8 vCPUs (AMD EPYC).", "relaxations of a reference crystal or molecule in each functional, in our DFT code, 8 runs (1 to 8 atoms): 6 to 66 s each on 8 vCPUs (AMD EPYC).", "a search for single sites' forms with the learned potential PET-MAD-S 1.6, which only proposes structures, 2 runs (96 atoms): 63 to 112 s each on 4 vCPUs (AMD EPYC).", "r²SCAN relaxations of one site, in our DFT code, 2 runs (96 atoms): 33 to 86 s each on 8 vCPUs (AMD EPYC 9755).", "r²SCAN single points at the full cutoff, on the fine mesh with a search for lower electronic states, and on the coarse mesh, in our DFT code, 2 runs (96 atoms): 35 to 39 s each on one H100.", "single points in PBEsol, RPBE, optB86b-vdW, in our DFT code, 2 runs (96 atoms): 15 to 19 s each on one H100."]}